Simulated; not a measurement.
{"material": "Pb(111) on ZrO₂(110) (polar orthorhombic hafnia structure)", "family": "metal films on oxides and halides", "design": {"metal": "Pb(111)", "substrate": "o-ZrO2(110)"}, "interface": "Pb(111) on ZrO₂(110) (polar orthorhombic hafnia structure)", "metal_structure": "fcc", "model": "A clean film on a clean face, at 0 K. It is strained to a common cell with at least six of its atoms to a layer, and never to a smaller one or a multiple of that, even where the two lattices match, so it usually meets the face at many different sites. The work of adhesion is the work to part them, or twice the metal's surface energy if that is less. The contact angle follows from it by the Young–Dupré equation.", "method": "r²SCAN+rVV10 with PAW at 450 eV, in the DFT code. The learned potential PET-MAD searched for the face's reconstruction and the film's placing, and DFT relaxed the lowest that it found, with the ceramic's lower half held and the film's outer layers rigid. There is no dipole correction. Each material's crystal and surface energy, and an insulator's band edges, were calculated once beforehand, and aren't among this design's timed runs.", "check_against_measurements": {"summary": "The work of adhesion was compared with published wetting, mostly read at second hand (Harding 1970, Ogino 1973, Li 1992, Gladkikh 2015, and others). Nearly all is of liquid drops, whose works were divided by 0.78, the median ratio of the liquids' measured tensions to the calculated surface energies. On 46 pairs, changes were 0.73 J/m² off, against 0.84 for predicting none, but changes of substrate alone were no better than predicting none, and Fe, Co and Ni on silica came out about 1 J/m² too low. So the least change is supported only for a change of metal. A single contact angle, fitted to all pairs, does better, at 0.60. Pairs that reacted in the laboratory were left out, though some are allowed here, such as Ti on MgO. The angle was not scored, and the height and the barrier are unchecked. Three pairs that were found later, on Y₂O₃ and BaTiO₃, were missed by 0.4 to 0.6 J/m², and leave those figures nearly as they are. Only 16 of the listed crystals were compared, so the rest are unchecked, as are films of Sb, Bi and compounds.", "properties": {"work of adhesion": {"bar": "missed, with an error in a change of 0.73 J/m² where at most 0.45 was allowed, and 73% of signs right where 80% were needed", "least_change_taken_as_resolved": "0.8 J/m²"}}, "failed": {"a work of adhesion's change between two substrates": "an error in a change of 0.68 J/m², against a bar of 0.45 and 0.60 for predicting no change"}}, "work_of_adhesion_J_per_m2": 0.67, "work_to_part_J_per_m2": 0.67, "work_to_part_before_sides_relax_J_per_m2": 0.9, "work_to_part_by_PET_MAD_J_per_m2": 0.45, "given_back_as_sides_relax_J_per_m2": {"film": 0.14, "ceramic": 0.09}, "contact_angle_degrees": 63, "metal_surface_energy_J_per_m2": 0.47, "ceramic_surface_energy_mean_of_both_faces_J_per_m2": 1.87, "first_layer_above_highest_ceramic_atom_angstrom": 2.61, "first_layer_to_nearest_ceramic_atom": {"Pb–O": {"least_angstrom": 2.35, "mean_angstrom": 3.11, "film_atoms": 11, "film_atoms_near_the_least": 3, "near_means_within_angstrom": 0.35}, "Pb–Zr": {"least_angstrom": 3.26, "mean_angstrom": 3.58, "film_atoms": 11, "film_atoms_near_the_least": 6, "near_means_within_angstrom": 0.35}}, "in_the_top_angstrom_of_a_cell_of_the_bare_face": "4 O and 2 Zr", "area_angstrom2": 111.5, "film_principal_strains": [0.0006, -0.0471], "angle_as_laid_between_film_shortest_in_plane_bond_and_face_shortest_repeat_degrees": 22.3, "k_mesh": [3, 2, 1], "electron_barrier_with_HSE06_edges_eV": 2.04, "ceramic_HSE06_gap_on_its_mesh_eV": 5.52, "barrier_range_over_the_middle_atoms_eV": 0.25, "barrier_definition": "The bulk's HSE06 conduction edge, lined up on the electrostatic potential at the slab's middle atoms, less the slab's r²SCAN+rVV10 Fermi level. The range is the span of those atoms' line-ups. That span is between single sites of a thin, relaxed slab, and isn't the mean's error. In 173 test designs the innermost atoms alone moved the mean by at most about 0.25 eV.", "bulk_HSE06_and_r2SCAN_edges_seconds_on_16_CPUs": 137, "crystals": ["ZrO₂ is indexed in Pca21, with a = 5.271 Å, b = 5.061 Å, c = 5.084 Å, as DFT relaxed it. It started from the Materials Project's entry mp-556605, which PET-MAD relaxed first."], "structure_relaxed_by_PET_MAD": {"cell_angstrom": [[-7.308, 5.084, 0.0], [-7.308, -10.169, 0.0], [0.0, 0.0, 32.059]], "elements": ["O", "O", "O", "O", "O", "O", "O", "O", "O", "Zr", "Zr", "Zr", "Zr", "Zr", "Zr", "O", "O", "O", "O", "O", "O", "Zr", "Zr", "Zr", "Zr", "Zr", "Zr", "O", "O", "O", "O", "O", "O", "O", "O", "O", "O", "O", "O", "O", "O", "O", "O", "O", "O", "Zr", "Zr", "Zr", "Zr", "Zr", "Zr", "O", "O", "O", "O", "O", "O", "Zr", "Zr", "Zr", "Zr", "Zr", "Zr", "O", "O", "O", "O", "O", "O", "O", "O", "O", "O", "O", "O", "O", "O", "O", "O", "O", "O", "Zr", "Zr", "Zr", "Zr", "Zr", "Zr", "O", "O", "O", "O", "O", "O", "Zr", "Zr", "Zr", "Zr", "Zr", "Zr", "O", "O", "O", "O", "O", "O", "O", "O", "O", "Pb", "Pb", "Pb", "Pb", "Pb", "Pb", "Pb", "Pb", "Pb", "Pb", "Pb", "Pb", "Pb", "Pb", "Pb", "Pb", "Pb", "Pb", "Pb", "Pb", "Pb", "Pb", "Pb", "Pb", "Pb", "Pb", "Pb", "Pb", "Pb", "Pb", "Pb", "Pb", "Pb", "Pb", "Pb", "Pb", "Pb", "Pb", "Pb", "Pb", "Pb", "Pb", "Pb", "Pb"], "positions_angstrom": [[-9.794, -3.877, 5.5], [-2.486, 1.207, 5.5], [-9.794, 1.207, 5.5], [-6.895, -6.737, 5.522], [-6.895, 3.432, 5.522], [-6.895, -1.652, 5.522], [-9.684, -1.245, 5.686], [-9.684, -6.33, 5.686], [-2.376, -1.245, 5.686], [-11.385, -5.068, 5.941], [-4.077, 0.016, 5.941], [-4.077, -5.068, 5.941], [-8.015, -5.159, 5.969], [-0.707, -0.075, 5.969], [-8.014, -0.075, 5.969], [-13.302, -4.239, 6.035], [-5.995, 0.846, 6.035], [-5.995, -4.239, 6.035], [-11.787, -1.805, 6.818], [-11.787, -6.889, 6.818], [-4.48, -1.805, 6.818], [-9.81, -2.55, 7.251], [-9.81, -7.635, 7.251], [-2.503, -2.55, 7.251], [-6.332, -7.603, 7.267], [-6.332, 2.565, 7.267], [-6.332, -2.519, 7.267], [-8.114, -3.813, 7.598], [-8.114, -8.898, 7.598], [-8.114, 1.271, 7.598], [-10.989, -4.342, 7.717], [-3.681, 0.742, 7.717], [-3.681, -4.342, 7.717], [-8.056, -1.252, 7.718], [-8.056, -6.336, 7.718], [-8.056, 3.832, 7.718], [-13.272, -3.821, 9.092], [-5.965, 1.264, 9.092], [-5.965, -3.821, 9.092], [-10.411, -1.83, 9.13], [-10.411, -6.914, 9.13], [-3.103, -1.83, 9.13], [-5.863, -6.356, 9.201], [-5.863, 3.813, 9.201], [-5.863, -1.271, 9.201], [-7.686, -5.062, 9.422], [-0.378, 0.022, 9.422], [-7.686, 0.022, 9.422], [-11.505, -5.102, 9.591], [-4.197, -0.018, 9.591], [-4.197, -5.102, 9.591], [-9.514, -4.374, 10.001], [-2.206, 0.711, 10.001], [-9.514, 0.711, 10.001], [-7.997, -1.828, 10.486], [-7.992, -6.906, 10.497], [-7.997, 3.268, 10.499], [-6.022, -7.635, 10.877], [-6.022, 2.528, 10.877], [-6.019, -2.546, 10.874], [-9.83, -2.529, 11.024], [-9.827, -7.618, 11.028], [-2.522, -2.528, 11.029], [-11.662, -3.824, 11.274], [-4.361, 1.26, 11.275], [-4.363, -3.83, 11.278], [-7.1, -9.447, 11.344], [-7.123, 0.73, 11.341], [-7.11, -4.364, 11.349], [-11.567, -1.286, 11.374], [-11.551, -6.37, 11.378], [-4.244, -1.292, 11.368], [-9.487, -3.796, 12.771], [-2.172, 1.274, 12.734], [-9.513, 1.29, 12.772], [-6.535, -6.88, 12.789], [-6.526, 3.276, 12.781], [-6.546, -1.797, 12.76], [-9.427, -1.267, 12.84], [-9.398, -6.368, 12.87], [-2.09, -1.279, 12.876], [-11.185, -5.089, 13.115], [-3.89, 0.006, 13.147], [-3.906, -5.067, 13.117], [-7.709, -5.107, 13.174], [-0.388, -0.023, 13.176], [-7.725, -0.011, 13.181], [-13.0, -4.37, 13.695], [-5.729, 0.705, 13.686], [-5.722, -4.362, 13.718], [-11.511, -1.747, 14.375], [-11.517, -6.817, 14.381], [-4.218, -1.777, 14.354], [-9.524, -2.562, 14.513], [-9.539, -7.735, 14.517], [-2.205, -2.576, 14.531], [-6.121, -7.652, 14.595], [-6.124, 2.513, 14.595], [-6.149, -2.525, 14.585], [-7.861, -3.814, 14.806], [-7.829, -8.874, 14.738], [-7.856, 1.293, 14.763], [-10.569, -4.303, 14.981], [-3.288, 0.798, 14.936], [-3.267, -4.301, 14.983], [-7.822, -1.342, 14.918], [-7.766, -6.399, 15.001], [-7.761, 3.754, 14.984], [-9.609, -2.146, 17.891], [-12.939, -2.625, 17.857], [-14.366, -5.771, 17.509], [-8.2, 1.016, 17.736], [-14.922, 0.068, 17.022], [-16.358, -3.031, 17.91], [-17.611, -6.375, 17.786], [-11.484, 0.56, 17.125], [-10.97, -5.188, 17.082], [-19.6, -3.453, 17.687], [-13.534, 3.279, 17.814], [-8.24, -0.857, 20.691], [-11.557, -1.308, 20.599], [-12.905, -4.536, 20.598], [-14.206, -7.754, 20.509], [-13.545, 1.434, 20.511], [-14.884, -1.74, 20.58], [-16.231, -5.016, 20.667], [-10.223, 1.911, 20.552], [-16.882, 0.984, 20.566], [-18.235, -2.209, 20.562], [-19.547, -5.482, 20.638], [-6.873, 0.583, 23.698], [-10.195, 0.12, 23.698], [-11.523, -3.115, 23.698], [-12.852, -6.35, 23.698], [-12.188, 2.894, 23.698], [-13.516, -0.342, 23.698], [-14.845, -3.577, 23.698], [-16.174, -6.813, 23.698], [-15.509, 2.432, 23.698], [-16.838, -0.804, 23.698], [-18.167, -4.04, 23.698], [-9.973, -1.882, 26.559], [-13.295, -2.345, 26.559], [-14.624, -5.58, 26.559], [-8.644, 1.353, 26.559], [-15.288, 0.429, 26.559], [-16.616, -2.807, 26.559], [-17.945, -6.042, 26.559], [-11.966, 0.891, 26.559], [-11.302, -5.118, 26.559], [-19.938, -3.269, 26.559], [-13.959, 3.664, 26.559]]}, "structure_relaxed_by_DFT": {"cell_angstrom": [[-7.308, 5.084, 0.0], [-7.308, -10.169, 0.0], [0.0, 0.0, 32.059]], "elements": ["O", "O", "O", "O", "O", "O", "O", "O", "O", "Zr", "Zr", "Zr", "Zr", "Zr", "Zr", "O", "O", "O", "O", "O", "O", "Zr", "Zr", "Zr", "Zr", "Zr", "Zr", "O", "O", "O", "O", "O", "O", "O", "O", "O", "O", "O", "O", "O", "O", "O", "O", "O", "O", "Zr", "Zr", "Zr", "Zr", "Zr", "Zr", "O", "O", "O", "O", "O", "O", "Zr", "Zr", "Zr", "Zr", "Zr", "Zr", "O", "O", "O", "O", "O", "O", "O", "O", "O", "O", "O", "O", "O", "O", "O", "O", "O", "O", "Zr", "Zr", "Zr", "Zr", "Zr", "Zr", "O", "O", "O", "O", "O", "O", "Zr", "Zr", "Zr", "Zr", "Zr", "Zr", "O", "O", "O", "O", "O", "O", "O", "O", "O", "Pb", "Pb", "Pb", "Pb", "Pb", "Pb", "Pb", "Pb", "Pb", "Pb", "Pb", "Pb", "Pb", "Pb", "Pb", "Pb", "Pb", "Pb", "Pb", "Pb", "Pb", "Pb", "Pb", "Pb", "Pb", "Pb", "Pb", "Pb", "Pb", "Pb", "Pb", "Pb", "Pb", "Pb", "Pb", "Pb", "Pb", "Pb", "Pb", "Pb", "Pb", "Pb", "Pb", "Pb"], "positions_angstrom": [[-9.794, -3.877, 5.5], [-2.486, 1.207, 5.5], [-9.794, 1.207, 5.5], [-6.895, -6.737, 5.522], [-6.895, 3.432, 5.522], [-6.895, -1.652, 5.522], [-9.684, -1.245, 5.686], [-9.684, -6.33, 5.686], [-2.376, -1.245, 5.686], [-11.385, -5.068, 5.941], [-4.077, 0.016, 5.941], [-4.077, -5.068, 5.941], [-8.015, -5.159, 5.969], [-0.707, -0.075, 5.969], [-8.014, -0.075, 5.969], [-13.302, -4.239, 6.035], [-5.995, 0.846, 6.035], [-5.995, -4.239, 6.035], [-11.787, -1.805, 6.818], [-11.787, -6.889, 6.818], [-4.48, -1.805, 6.818], [-9.81, -2.55, 7.251], [-9.81, -7.635, 7.251], [-2.503, -2.55, 7.251], [-6.332, -7.603, 7.267], [-6.332, 2.565, 7.267], [-6.332, -2.519, 7.267], [-8.114, -3.813, 7.598], [-8.114, -8.898, 7.598], [-8.114, 1.271, 7.598], [-10.989, -4.342, 7.717], [-3.681, 0.742, 7.717], [-3.681, -4.342, 7.717], [-8.056, -1.252, 7.718], [-8.056, -6.336, 7.718], [-8.056, 3.832, 7.718], [-13.272, -3.821, 9.092], [-5.965, 1.264, 9.092], [-5.965, -3.821, 9.092], [-10.411, -1.83, 9.13], [-10.411, -6.914, 9.13], [-3.103, -1.83, 9.13], [-5.863, -6.356, 9.201], [-5.863, 3.813, 9.201], [-5.863, -1.271, 9.201], [-7.686, -5.062, 9.422], [-0.378, 0.022, 9.422], [-7.686, 0.022, 9.422], [-11.505, -5.102, 9.591], [-4.197, -0.018, 9.591], [-4.197, -5.102, 9.591], [-9.514, -4.374, 10.001], [-2.206, 0.711, 10.001], [-9.514, 0.711, 10.001], [-8.0, -1.83, 10.467], [-7.998, -6.912, 10.473], [-8.001, 3.265, 10.481], [-6.028, -7.633, 10.889], [-6.027, 2.53, 10.887], [-6.025, -2.548, 10.885], [-9.831, -2.526, 11.042], [-9.828, -7.616, 11.044], [-2.523, -2.527, 11.047], [-11.666, -3.816, 11.259], [-4.365, 1.267, 11.26], [-4.366, -3.823, 11.263], [-7.103, -9.449, 11.331], [-7.128, 0.731, 11.327], [-7.115, -4.365, 11.336], [-11.56, -1.28, 11.364], [-11.544, -6.363, 11.366], [-4.238, -1.286, 11.358], [-9.492, -3.794, 12.757], [-2.174, 1.273, 12.724], [-9.518, 1.287, 12.762], [-6.524, -6.864, 12.768], [-6.502, 3.289, 12.766], [-6.532, -1.785, 12.748], [-9.418, -1.268, 12.835], [-9.394, -6.366, 12.861], [-2.082, -1.28, 12.868], [-11.194, -5.082, 13.126], [-3.896, 0.006, 13.159], [-3.91, -5.069, 13.13], [-7.714, -5.096, 13.194], [-0.389, -0.018, 13.188], [-7.73, -0.004, 13.192], [-13.01, -4.351, 13.678], [-5.74, 0.722, 13.668], [-5.728, -4.347, 13.697], [-11.511, -1.737, 14.362], [-11.515, -6.797, 14.382], [-4.215, -1.756, 14.336], [-9.522, -2.559, 14.52], [-9.535, -7.719, 14.515], [-2.209, -2.57, 14.536], [-6.123, -7.636, 14.588], [-6.121, 2.52, 14.589], [-6.147, -2.517, 14.576], [-7.857, -3.791, 14.789], [-7.837, -8.861, 14.73], [-7.861, 1.308, 14.755], [-10.58, -4.296, 14.962], [-3.312, 0.824, 14.919], [-3.301, -4.274, 14.97], [-7.808, -1.32, 14.906], [-7.748, -6.381, 14.982], [-7.742, 3.764, 14.956], [-9.661, -2.174, 17.868], [-13.012, -2.681, 17.822], [-14.371, -5.778, 17.6], [-8.343, 0.992, 17.794], [-14.97, 0.034, 17.176], [-16.441, -3.059, 17.852], [-17.618, -6.362, 17.706], [-11.545, 0.528, 17.146], [-11.012, -5.215, 17.083], [-19.696, -3.571, 17.699], [-13.581, 3.311, 17.79], [-8.327, -0.799, 20.632], [-11.631, -1.204, 20.439], [-12.928, -4.454, 20.529], [-14.203, -7.662, 20.443], [-13.547, 1.506, 20.454], [-14.942, -1.607, 20.456], [-16.281, -4.934, 20.582], [-10.221, 2.017, 20.465], [-16.886, 1.065, 20.552], [-18.26, -2.089, 20.414], [-19.63, -5.413, 20.47], [-6.81, 0.539, 23.5], [-10.132, 0.076, 23.5], [-11.46, -3.159, 23.5], [-12.789, -6.394, 23.5], [-12.125, 2.85, 23.5], [-13.453, -0.386, 23.5], [-14.782, -3.621, 23.5], [-16.111, -6.857, 23.5], [-15.446, 2.388, 23.5], [-16.775, -0.848, 23.5], [-18.104, -4.083, 23.5], [-9.91, -1.926, 26.361], [-13.232, -2.388, 26.361], [-14.56, -5.624, 26.361], [-8.582, 1.309, 26.361], [-15.225, 0.385, 26.361], [-16.554, -2.851, 26.361], [-17.882, -6.086, 26.361], [-11.903, 0.847, 26.361], [-11.239, -5.162, 26.361], [-19.875, -3.313, 26.361], [-13.896, 3.62, 26.361]]}, "run_times": ["search of a film's placings with PET-MAD (152 atoms): 204 s on 16 vCPUs (AMD EPYC).", "r²SCAN+rVV10 relaxation of a slab, 5 runs (44 to 152 atoms): 173 to 482 s each on 16 vCPUs (AMD EPYC, Intel Xeon).", "r²SCAN+rVV10 levels of a slab (152 atoms): 92 s on 16 vCPUs (AMD EPYC)."]}